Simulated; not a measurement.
{"formula": "Na2Mg(CO3)2", "space_group": "R-3", "property": "the bulk modulus, at the volume where the RPA's energy is least", "method": {"name": "the RPA on the bulk modulus, starting from the crystal as relaxed in r²SCAN", "program": "VASP 6.6.1; our DFT code", "by_quantity": ["bulk modulus: RPA; Reuss's bound; on PBEsol's orbitals, and not r²SCAN's; only a stand-in for this quantity"], "in_general": "Exact exchange plus correlation in the random-phase approximation (RPA), on r²SCAN's orbitals (usually PBEsol's with Na), at five volumes, without vibrations. The ground state's method gives the curve's shape. Against measurements listed by Goldzak et al. (2022) and Levämäki et al. (2014), it missed on average by 2% for seven simple insulators, 4% for ten nonmagnetic transition metals and 7% for five soft metals. r²SCAN missed by 3, 8 and 6%. VASP gives the exchange and correlation energies, or our DFT code for a soft metal, and the other repeats them only in a separate check. Our own scripts choose the cells, combine and extrapolate the runs, and fit the curve.", "caveats": ["The error is judged from the energies' scatter and their changes with the settings, and from the error of the volume, on which a modulus depends steeply. It leaves out the RPA's own error."]}, "notes": ["The error is judged from the energies' scatter and their changes with the settings, and from the error of the volume, on which a modulus depends steeply. It leaves out the RPA's own error. The calculations went as far as 54 k-points, with reduced cutoffs on the finest mesh."], "values": {"bulk_modulus_by_the_RPA_in_GPa": "71 (Reuss's bound; only a stand-in for this quantity)"}, "structure": {"cell": {"a": 4.929, "c": 16.25}, "sites": [["Na", "6c", 0, 0, 0.1979], ["Mg", "3a", 0, 0, 0], ["C", "6c", 0, 0, 0.4097], ["O", "18f", 0.0432, 0.451, 0.2556]], "relaxed_in": "r²SCAN", "starting_structure": "a measured one from the Crystallography Open Database"}, "notes_on_the_results": {"notes": ["VASP calculated the energy by the RPA, with exact exchange, on PBEsol's orbitals, at 8.48, 9.38, 10.36, 11.45 and 12.66 Å³ per atom. The cell's shape changes as it does under a slight pressure in r²SCAN. At each volume, r²SCAN relaxed the atoms.", "Bulk modulus by the RPA: 71 ± 7 GPa, at zero pressure and without vibrations. That is at 10.40 Å³ per atom, where its energy is least.", "From the same cells r²SCAN gives 73 GPa, at its own 10.36 Å³ per atom. The two methods' own moduli differ by no more than the error, so this doesn't settle which is the larger.", "Both methods' values here are for a cell whose shape is free, which is Reuss's bound. This crystal yields unevenly, so in r²SCAN Hill's mean, which a ground state's stiffness gives, is about 4% higher. That difference comes from the definition, and not from the method.", "At those volumes the RPA's energy lies 124, 29, 0, 16 and 53 meV per atom above the lowest of them, and r²SCAN's figures are 118, 26, 0, 20 and 58.", "r²SCAN's curve is scaled and tilted to fit the RPA's energies, which scatter about it by 1.2 meV per atom. The symmetry is kept, so nothing here tests whether the crystal is stable."], "on_the_method": {"uncertainty_of_the_calculation": {"bulk modulus": "6.5 GPa"}}}, "run_times": {"this_calculation": ["Our DFT code, r²SCAN relaxation in a fixed cell, 7 runs (11 atoms, 432 k-points): from 6 s (4 steps) to 22 s (6 steps) on 16 vCPUs, summing to 87 s."]}}